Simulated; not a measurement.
{"formula": "NiF2", "space_group": "P4_2/mnm", "property": "the elastic constants, and the bulk, shear and Young's moduli", "method": {"name": "small strains, starting from the crystal as relaxed in revTPSS", "program": "VASP 6.6.1", "run_in": "revTPSS", "as_run": ["VASP strained the relaxed crystal, in revTPSS."], "in_general": "The cell is strained slightly along each independent direction, its atoms are relaxed, and the elastic constants are read from the stresses, in the ground state's own method and magnetic order. The moduli are Hill's means for a dense polycrystal at 0 K. They say how a perfect crystal gives at first, and nothing of when it yields or breaks. Our DFT code, VASP or ABINIT gives the forces and stresses, and our own scripts fit the constants to them. Outside our DFT code they also relax the atoms, and they correct VASP's stress for its cutoff."}, "notes": ["VASP strained the relaxed crystal, in revTPSS."], "caution": "Some of these results are doubtful; see the notes after them.", "values": {"bulk_modulus_in_GPa": null, "shear_modulus_in_GPa": null, "Young's_modulus_in_GPa": null}, "structure": {"cell": {"a": 4.677, "c": 3.073}, "sites": [["Ni", "2a", 0, 0, 0], ["F", "4f", 0.3033, 0.3033, 0]], "relaxed_in": "revTPSS", "starting_structure": "a measured one from the Crystallography Open Database"}, "notes_on_the_results": {"notes": ["Stiffness: no reliable result. A strained cell lies 0.7 meV per atom higher than it would if its stress were linear in the strain, so the stresses give no reliable elastic constants. That can happen where a strain lets an open shell's orbitals or spins settle into another state, or where the crystal is near an instability.", "A linear fit to the stresses all the same gives, in GPa, C₁₁ = 135, C₁₂ = 108, C₁₃ = 93.5, C₃₃ = 207, C₄₄ = 39.2, C₆₆ = 95.6 (atoms relaxed under strains of about 1%, x along a and y in the plane of a and b). Hill's mean of those gives a bulk modulus of 117 GPa and a shear modulus of 39.5 GPa. These numbers may be far off, and don't count as results."]}, "run_times": {"this_calculation": ["The learned potential PET-OMat, finite-difference Hessian to precondition DFT's relaxation, 5 runs (6 atoms): 10 to 12 s each on 4 vCPUs (Intel Xeon), summing to 55 s.", "VASP, revTPSS relaxation in a fixed cell for the elastic constants, 5 runs (6 atoms, 252 k-points, spin-polarised): from 2.4 min (3 steps) to 7.4 min (6 steps) on 16 vCPUs, summing to 21 min.", "Together these used 5.6 vCPU-hours."]}}